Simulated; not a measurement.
{"formula": "Ca12Be17O29", "space_group": "F-43m", "property": "lattice thermal conductivity", "of": {"temperature_K": 300}, "method": {"name": "the phonons' Boltzmann equation with three-phonon, four-phonon and isotope scattering, and wave-like tunnelling between branches, on forces from r²SCAN", "program": "The DFT code, phono3py 4.13 and FourPhonon 1.3, with our own scripts for the force constants", "known_error": "In our test of r²SCAN near 300 K on 44 crystals that are bonded in three dimensions, it lay typically 13% above single crystals' measured values and 50% above polycrystals', and one in ten was off by a factor of 2."}, "notes": ["The conductivity is a mean over directions, for the perfect lattice as it is at 0 K, whether or not that survives to this temperature.", "The force constants were fitted to the forces in 26 randomly displaced supercells, with Born charges found by perturbation theory with r²SCAN.", "The strongest bonds set the cubic forces' share, which says little of a loosely held atom.", "The carriers' medians are weighted by the heat that each mode carries, and that of the free path needn't be the product of the other two. These medians follow whichever modes still carry the heat, so more scattering can raise them.", "Branches are counted from the lowest at each wavevector.", "The phonons' mesh has 125 wavevectors, and a listed mode's share of the heat is that of all its equivalent wavevectors together. The modes nearest Γ also stand for the longer waves that the mesh misses, so their shares, and those of the lowest frequencies, depend on the mesh.", "Tunnelling between branches is in the conductivity, and is left out of the shares of the heat and of the medians.", "An element's sites are numbered in the order in which the structure lists them.", "Wavevectors q are in the reciprocal axes of the conventional cell.", "The remaining notes are on the crystal's structure and ground state.", "The gap in r²SCAN is typically 20 to 30% too narrow, by our tests."], "structure": {"cell": {"a": 13.969}, "sites": [["Ca", "24f", 0.2065, 0, 0], ["Ca", "24g", 0.504, 0.25, 0.25], ["Be", "4a", 0, 0, 0], ["Be", "16e", 0.1744, 0.1744, 0.1744], ["Be", "16e", 0.3435, 0.3435, 0.3435], ["Be", "16e", 0.6585, 0.6585, 0.6585], ["Be", "16e", 0.8623, 0.8623, 0.8623], ["O", "4c", 0.25, 0.25, 0.25], ["O", "16e", 0.9309, 0.9309, 0.9309], ["O", "48h", 0.1135, 0.1135, 0.2508], ["O", "48h", 0.1142, 0.1142, 0.7493]], "relaxed_in": "r²SCAN", "starting_structure": "a measured one from the Crystallography Open Database"}, "values": {"conductivity_W_per_m_K": 5.0, "isotopically_pure_conductivity_W_per_m_K": 5.1, "conductivity_in_100_nm_grains_W_per_m_K": 3.3, "frequency_below_which_heat_is_carried_in_100_nm_grains_cm-1": {"50%": 79, "90%": 174}, "percent_of_heat_by_the_lowest_three_branches_in_100_nm_grains": 69, "lattice_thermal_diffusivity_mm2_per_s": 2.1, "isochoric_heat_capacity_MJ_per_m3_K": 2.32, "heat_carriers": {"median_free_path_nm": 46, "median_speed_km_per_s": 4.7, "median_lifetime_ps": 9.8, "percent_of_heat_capacity_that_carries_half_the_heat": 0.38}, "frequency_below_which_heat_is_carried_cm-1": {"50%": 77, "90%": 149}, "percent_of_heat_by_frequency_cm-1": {"0 to 50": 24, "50 to 75": 25, "75 to 100": 23, "100 to 125": 10, "125 to 150": 10, "150 to 175": 3, "175 to 200": 1, "200 to 225": 1, "over 225": 4}, "percent_of_heat_by_branch": {"1": 26, "2": 24, "3": 28, "4": 4, "5": 4, "6": 3, "7 to 174": 11}, "modes_that_carry_the_most_heat": [{"branch": 3, "at": "q = (1/5, 1/5, 1/5)", "equivalent_wavevectors": 8, "frequency_cm-1": 71, "speed_km_per_s": 8.2, "lifetime_ps": 11, "percent_of_heat": 12.2}, {"branch": 3, "at": "q = (2/5, 0, 0)", "equivalent_wavevectors": 6, "frequency_cm-1": 81, "speed_km_per_s": 8.2, "lifetime_ps": 12, "percent_of_heat": 8.8}, {"branch": 2, "at": "q = (1/5, 1/5, 1/5)", "equivalent_wavevectors": 8, "frequency_cm-1": 40, "speed_km_per_s": 4.7, "lifetime_ps": 24, "percent_of_heat": 8.6}, {"branch": 1, "at": "q = (1/5, 1/5, 1/5)", "equivalent_wavevectors": 8, "frequency_cm-1": 40, "speed_km_per_s": 4.7, "lifetime_ps": 24, "percent_of_heat": 8.6}, {"branch": 1, "at": "q = (2/5, 2/5, 0)", "equivalent_wavevectors": 12, "frequency_cm-1": 65, "speed_km_per_s": 4.6, "lifetime_ps": 16, "percent_of_heat": 6.3}, {"branch": 2, "at": "q = (3/5, 1/5, 1/5)", "equivalent_wavevectors": 24, "frequency_cm-1": 77, "speed_km_per_s": 4.5, "lifetime_ps": 7.5, "percent_of_heat": 5.2}, {"branch": 3, "at": "q = (2/5, 2/5, 0)", "equivalent_wavevectors": 12, "frequency_cm-1": 110, "speed_km_per_s": 6.9, "lifetime_ps": 6.1, "percent_of_heat": 5.2}, {"branch": 5, "at": "q = (3/5, 1/5, 1/5)", "equivalent_wavevectors": 24, "frequency_cm-1": 130, "speed_km_per_s": 5.1, "lifetime_ps": 4.8, "percent_of_heat": 4.0}], "heat_capacity_weighted_anharmonic_linewidth_percent_of_frequency": 1.7, "cubic_forces_at_classical_thermal_displacements_percent_of_harmonic": 15, "four_phonon_percent_of_heat_carrying_phonons_scattering": 4, "tunnelling_percent_of_conductivity": 11}, "ground_state": {"method": "r²SCAN", "program": "dft", "energy_above_hull_meV_per_atom": 21, "magnetic_order": "none"}, "notes_on_the_results": {"notes": ["The conductivity would be 4% higher without four-phonon scattering, and unchanged in the relaxation-time approximation.", "Our own correction for the longest sound waves, which phono3py's mesh samples poorly, gives 20% of the conductivity.", "The grains' walls are taken to scatter every phonon. The conductivity in grains includes 0.56 W/(m K) of tunnelling, which was calculated again with the walls' scattering added to the modes' widths.", "Tunnelling isn't calculated again for the mean values without four-phonon scattering and with one isotope of each element, but is held at 0.56 W/(m K).", "By the fitted force constants, the lowest optical mode at Γ is 138 cm⁻¹, with 50% of its kinetic energy on Ca (44% on Ca2) and 41% on O (28% on O3 and 11% on O4); and the lowest mode of the waves that double the cell, at L, is 87 cm⁻¹, moving the atoms mostly across the wavevector, with 48% of its kinetic energy on Ca (25% on Ca1 and 23% on Ca2), 40% on O (17% on O3 and 15% on O4) and 12% on Be. A mode can be low because its atoms are heavy, so these shares needn't show which atom is held most loosely.", "A separate calculation of its harmonic spectrum, by frozen waves, found no imaginary mode at its own wavevectors."]}, "run_times": {"this_property": ["Drawing of randomly displaced supercells: 6 s on 4 vCPUs (AMD EPYC).", "r²SCAN single point, 30 runs: from 10 s (174 atoms, 2 k-points) to 51 s (232 atoms, 4 k-points) on 16 vCPUs (AMD EPYC), summing to 14 min.", "r²SCAN DFPT permittivity and Born charges with their ground state (58 atoms, 16 k-points, further k-points of its own for the field's response): 26 s on 16 vCPUs (AMD EPYC).", "phono3py and FourPhonon, phonon Boltzmann transport with three-phonon scattering and randomly sampled four-phonon processes, after a fit of force constants to given forces (58 atoms, 125 three-phonon q-points): 11 min on 16 vCPUs (AMD EPYC).", "Together these used 6.7 vCPU-hours."]}}